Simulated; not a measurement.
{"formula": "Ca2MgPd2", "space_group": "P4/mbm", "property": "Bader charges", "method": {"name": "r²SCAN, with Bader's analysis of the density", "program": "our DFT code", "known_error": "In our tests on over 100 crystals, our DFT code's and VASP's mean charges of an element differed by 0.01 e in the median, and by about 0.3 e at most, in perchlorates, where our DFT code's match a calculation with all the electrons."}, "notes": ["A Bader charge is not an oxidation state: in a salt it's usually smaller, and in an alloy it also counts how the atoms share the space.", "Our own script averages the atoms' charges, and gives any maximum of the density on a bond between two like atoms of a non-metal or metalloid to those atoms.", "Electrons between the atoms, as in an electride, count as an atom's unless the density has a maximum there."], "caution": "The crystal's structure or ground state is in some doubt; see the notes after the results.", "structure": {"cell": {"a": 7.449, "c": 4.101}, "sites": [["Ca", "4g", 0.1667, 0.6667, 0], ["Mg", "2b", 0, 0, 0.5], ["Pd", "4h", 0.3662, 0.8662, 0.5]], "relaxed_in": "r²SCAN", "starting_structure": "a calculated one from the Open Quantum Materials Database"}, "values": {"mean_charges_e": {"Ca": 1.33, "Mg": 1.02, "Pd": -1.84}, "mean_basin_volumes_Å3": {"Ca": 14.3, "Mg": 14.3, "Pd": 35.4}}, "ground_state": {"method": "r²SCAN", "program": "our DFT code", "energy_above_hull_meV_per_atom": 65, "magnetic_order": "none"}, "notes_on_the_results": {"notes": ["The remaining notes are on the crystal's structure and ground state.", "The crystal lies 65 meV per atom above another structure of this formula, one from the Materials Project in space group Immm."]}, "run_times": {"this_property": ["Our DFT code, r²SCAN single point with Bader charges (10 atoms, 384 k-points): 37 s on 4 vCPUs (Intel Xeon)."]}}